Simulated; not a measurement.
{"formula": "Sr4CaF10", "space_group": "I4/m", "property": "elastic stiffness", "method": {"name": "r²SCAN, from the stresses under strains of about 1% with the atoms relaxed, at 0 K", "program": "dft", "known_error": "In our tests of r²SCAN on semiconductors and insulators without moments, the bulk modulus was typically 6% from the measured one (167 crystals), and the shear modulus 4%, mostly too high (57)."}, "notes": ["The constants are the independent ones, in Voigt's notation, with x along a and y in the plane of a and b.", "The first three moduli are a polycrystal's, as Hill's means of Reuss's and Voigt's bounds, and they give the sound speeds and the Debye temperature. The hydrostatic bulk modulus is a single crystal's, in the limit of zero pressure. The minimum conductivity is Cahill's estimate of what vibrations alone would carry in the same solid fully disordered, at high temperature, and isn't the crystal's.", "An elastically stable crystal can still have unstable vibrations.", "The remaining notes are on the crystal's structure and ground state.", "The gap of a halide in r²SCAN is typically 25 to 35% too narrow, by our tests."], "values": {"bulk_modulus_GPa": 76.8, "shear_modulus_GPa": 36.2, "young_modulus_GPa": 93.8, "poisson_ratio": 0.3, "elastically_stable": true, "elastic_constants_GPa": {"C11": 130, "C12": 51.3, "C13": 48.3, "C33": 134, "C44": 32.1, "C66": 36.1, "C16": 4.8}, "density_g_per_cm3": 4.12, "hydrostatic_bulk_modulus_GPa": 76.8, "bulk_modulus_bounds_GPa": [76.8, 76.8], "shear_modulus_bounds_GPa": [35.8, 36.5], "universal_anisotropy_index": 0.1, "bulk_over_shear_modulus": 2.12, "young_moduli_along_x_y_z_GPa": [102, 102, 109], "linear_compressibilities_along_x_y_z_per_TPa": [4.36, 4.36, 4.31], "longitudinal_sound_speed_km_per_s": 5.51, "transverse_sound_speed_km_per_s": 2.97, "mean_sound_speed_km_per_s": 3.31, "debye_temperature_K": 394, "minimum_lattice_thermal_conductivity_W_per_m_K": 1.0}, "structure": {"cell": {"a": 9.046, "c": 5.725}, "sites": [["Sr", "8h", 0.2021, 0.3993, 0], ["Ca", "2a", 0, 0, 0], ["F", "4d", 0, 0.5, 0.25], ["F", "16i", 0.0975, 0.194, 0.2422]], "relaxed_in": "r²SCAN", "starting_structure": "a calculated one from the Alexandria database"}, "ground_state": {"method": "r²SCAN", "program": "dft", "energy_above_hull_meV_per_atom": 8, "magnetic_order": "none"}, "run_times": {"this_property": ["r²SCAN relaxation in a fixed cell for the elastic constants, 4 runs (15 atoms, 96 k-points): from 8 s (3 steps) to 13 s (4 steps) on 16 vCPUs (AMD EPYC), summing to 46 s."]}}